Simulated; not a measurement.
{"formula": "Co8Pt3", "space_group": "C2/m", "property": "surface energy and work function", "of": {"face": "(0 1 0)", "termination": "Co8Pt3, with Co8Pt3 at 1.83 Å beneath it as cut"}, "method": {"name": "r²SCAN on a slab", "program": "dft", "known_error": "In our r²SCAN tests on four faces of Fe and Ni, work functions were 0.25 to 1.0 eV too low, and Fe's mean surface energy matched measurement; other magnets' are untested."}, "notes": ["The slab was started in the crystal's magnetic order, and no other was tried at the face.", "The surface stress is rough: in our test on one face of a metal, it went from 0.8 to 1.9 N/m with the mesh and the thickness.", "The moments are sizes, for each element's outermost atoms, however deep those lie. Each is within a sphere whose radius is about 0.4 of its atom's shortest bond, so a change in that bond at the face changes the value by that alone.", "The cut breaks 32.8 Co–Pt (2.57 to 2.65 Å) and 27.3 Co–Co (2.51 to 2.59 Å) bonds per nm², for the two new faces together.", "The slab is bare and stoichiometric. A learned potential (PET-OMat) chose its cut and starting positions, from which r²SCAN relaxed it. A reconstruction may have been missed, and no other thickness was tried.", "The values leave out spin–orbit coupling.", "The remaining notes are on the crystal's structure and ground state.", "r²SCAN puts the magnetic metals Cr, Fe and Co too low in energy beside many of their compounds, so one that has been made can seem unstable, most of all where that element is among its competing phases.", "r²SCAN can give a metal moments that are too large, or that the real one lacks, and can choose the wrong order."], "values": {"surface_energy_J_per_m2": 2.26, "work_function_eV": 4.66, "tensile_surface_stress_averaged_over_directions_N_per_m": 1.5, "outer_atoms_move_out_from_slab_middle_A": {"Co": -0.07, "Pt": 0.02}, "moment_within_spheres_of_topmost_atoms_μB": {"Co": 2.13, "Pt": 0.38}, "their_moment_within_spheres_in_the_crystal_μB": {"Co": 2.05, "Pt": 0.36}}, "structure": {"cell": {"a": 8.157, "b": 3.668, "c": 9.324, "beta": 105.6}, "sites": [["Co", "4i", 0.1828, 0, 0.2718], ["Co", "4i", 0.2728, 0, 0.9107], ["Co", "4i", 0.3563, 0, 0.5462], ["Co", "4i", 0.4542, 0, 0.1807], ["Pt", "2a", 0, 0, 0], ["Pt", "4i", 0.0915, 0, 0.6413]], "relaxed_in": "r²SCAN", "starting_structure": "a calculated one from the Alexandria database", "slab": {"atoms": 66, "thickness_A": 11.0, "surface_cell": {"a": 8.16, "b": 9.32, "gamma": 74.4}}}, "ground_state": {"method": "r²SCAN", "program": "dft", "energy_above_hull_meV_per_atom": 54, "magnetic_order": "ferromagnetic"}, "run_times": {"this_property": ["The learned potential PET-OMat, first guess at the structure, which DFT may not use (11 atoms): 67 s on 4 vCPUs (Intel Xeon).", "The learned potential PET-OMat, screening and relaxations of candidate slabs, 3 runs (at most 96 atoms): from 23 s (1 face) to 4.5 min (20 faces) on 16 vCPUs, summing to 5.3 min.", "r²SCAN relaxation in a fixed cell, 3 runs (spin-polarised, cell with vacuum, 5 steps): from 2.5 min (66 atoms, 20 k-points) to 3.6 min (55 atoms, 24 k-points) on 16 vCPUs (AMD EPYC), summing to 9.6 min.", "r²SCAN single point, 5 runs (spin-polarised): from 2.3 min (11 atoms, 1,512 k-points) to 4.3 min (66 atoms, 42 k-points, cell with vacuum) on 16 vCPUs (AMD EPYC), summing to 17 min.", "r²SCAN single point (11 atoms, 1,488 k-points, spin-polarised): 7 s on one H100 GPU.", "Together these used 8.7 vCPU-hours and 7 s of an H100.", "These runs were for 3 cuts of its faces together."]}}